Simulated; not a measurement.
{"formula": "Ni8Pt2Si", "space_group": "C2/m", "property": "magnetic moments under pressure", "method": {"name": "r²SCAN, from cells of slightly less and more volume with the shape and atoms relaxed, at 0 K", "program": "dft", "known_error": "In our tests of r²SCAN on three strongly magnetic metals, the net moment's fall with pressure was within 12% of the measured one in two of them, but three times too small in YFe₂, and in 29 crystals whose d ln m/d ln V was 1 or more, another meta-GGA found no magnetic order in half, and typically differed by a factor of two in the rest."}, "notes": ["The values leave out spin–orbit coupling.", "The remaining notes are on the crystal's structure and ground state.", "r²SCAN can give a metal moments that are too large, or that the real one lacks, and can choose the wrong order."], "structure": {"cell": {"a": 12.837, "b": 3.609, "c": 5.668, "beta": 106.2}, "sites": [["Ni", "4i", 0.0848, 0, 0.437], ["Ni", "4i", 0.1721, 0, 0.9094], ["Ni", "4i", 0.3697, 0, 0.8303], ["Ni", "4i", 0.4595, 0, 0.2707], ["Pt", "4i", 0.2786, 0, 0.3544], ["Si", "2a", 0, 0, 0]], "relaxed_in": "r²SCAN", "starting_structure": "a calculated one from the Alexandria database"}, "values": {"log_moment_slope_with_log_volume": 1.62, "hydrostatic_bulk_modulus_GPa": 228}, "ground_state": {"method": "r²SCAN", "program": "dft", "energy_above_hull_meV_per_atom": 45, "magnetic_order": "ferromagnetic"}, "notes_on_the_results": {"notes": ["With 2% less and more volume (steps of 0.02 in ln V), and the shape and atoms relaxed, in the same magnetic order, the pressure changes by +4.79 and −4.33 GPa, which is a bulk modulus of 228 GPa. Each 1% of volume changes a by 0.37%, b by 0.31% and c by 0.32%, and the angles too.", "The integral of the spin density's size, which is 0.52 μB per atom, changes by −3.22% when squeezed and by +3.27% when stretched, so d ln m/d ln V is 1.62. The net moment changes by −0.137 and +0.139 μB per formula unit."]}, "run_times": {"this_property": ["r²SCAN relaxation in a fixed cell, 9 runs (11 atoms, 800 k-points, spin-polarised): from 40 s (3 steps) to 2.6 min (4 steps) on 16 vCPUs, summing to 13 min."]}}